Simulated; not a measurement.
{"property": "adsorption energy", "adsorbate": "C4F6", "adsorbate_name": "hexafluorobutadiene", "adsorbate_formula": "C4F6", "surface": "bare cubic TaN(100), distorted", "series": ["Adsorption of the fluorocarbons on bare cubic TaN(100), distorted, changing the carbon frame"], "definition": "The energy of the slab with one adsorbate, less those of the relaxed clean slab and the free adsorbate, so that a negative one means binding. It has no zero-point, thermal or spin–orbit term.", "method": "Plane-wave PAW DFT, with a dipole correction and Gaussian smearing of 0.2 eV, extrapolated to none. r²SCAN+rVV10 relaxed the slabs at a cutoff of 570 eV with a Γ-centred 3×3 mesh. rev-vdW-DF2 and vdW-DF2 each relaxed the lowest structure and its references again, with no search of its own (so a looser form may be lower in it) and with the slab scaled to its own lattice, at 510 eV (570 for vdW-DF2). The free adsorbate is in a box, at Γ with 0.01 eV of smearing, relaxed from a conformer that the learned potential OrbMol chose. The DFT code's cutoffs are the middle of a smooth edge, and its single points have its search for lower electronic states. The slab's runs have no spin.", "slab": "The slab was cut from the bulk crystal, with 3 atomic layers. The lowest is held at the bulk's places. The best arrangements from annealing with the learned potential PET-MAD-S were at most 0.01 eV lower in DFT. Its cell has 48 Ta and 48 N, and one adsorbate on one side, which is 0.65 per nm².", "search": "The learned potential PET-MAD with D3 and another learned potential proposed poses from 240 starts and 64 further moves. DFT took a few steps in 12 trials, and went on to relax 4. The search was for the whole molecule, and didn't look for its reactions, whose products may lie much lower. Starts were put in contact, so a barrier may lie between the gas and a structure here.", "known_errors": "Against 5 measured energies of small molecules on RuO₂, IrO₂ and TiN, r²SCAN+rVV10 failed our check. It missed them by 0.47 eV on average (41% of their mean), mostly binding too strongly. The other methods' errors in the energies were 31% in rev-vdW-DF2, 17% in vdW-DF2 and 36% in RPBE. None of those adsorbates had F. Against the RPA on its own structures, on Cu, Ru, Mo and TiN, r²SCAN+rVV10 bound molecules more strongly by 0.42 eV on average (44%, in 38 cases), and atoms and radicals by 0.45 eV (12%, in 17). rev-vdW-DF2 did so by 21% and 13%. In 70 random cases, two searches that were at least as thorough as this one differed by over 0.05 eV in five (by up to 1.2 eV, or about 50%), and in a sixth only one of them found a minimum with the molecule whole. So a lower structure is missed in a few per cent or more. In 25 cases, 1.3 to 2 times the area moved the energy by 0.02 eV on average (1%), and 0.19 at most. On ten metallic faces two more held layers moved CO's and O's energies by 0.06 eV on average (2%), and by 0.13 at most. ", "notes": ["Real cubic TaN has vacancies. This perfect, thin slab distorts, which lifts one top N in four and lowers the energy by about 0.17 eV for each top Ta. That pattern is this cell's, not a measured one, and an adsorbate can change it.", "The energies here count from a higher, metastable form."], "adsorption_energy_eV": {"r²SCAN+rVV10": -3.45, "rev-vdW-DF2": -2.94, "vdW-DF2": null}, "why_null": {"vdW-DF2": "It didn't keep this form in that functional. It is split into C4F5 (bonded to the surface's Ta) and F (bonded to the surface's Ta). Within the adsorbate 1 C–F bond opened."}, "agreement": "The 2 functionals agree on the sign. They span 0.51 eV, or 15% of r²SCAN+rVV10's value.", "lower_product_from_another_start": {"about": "So in r²SCAN+rVV10 the whole adsorbate is at best metastable. The barrier to this wasn't calculated and may be high, and other products may lie lower.", "binding": "It is split into C4F2 (bonded to the surface's N and Ta) and 4 × F (bonded to the surface's Ta). Within the adsorbate 4 C–F bonds opened. Within the slab 1 Ta–N bond opened.", "energy_from_the_same_zero_eV": {"r²SCAN+rVV10": -9.82, "rev-vdW-DF2": -8.72, "vdW-DF2": null}, "why_null": {"vdW-DF2": "Its slab has another form than the clean one, and like forms are much higher or lower in that functional, so its energy there probably isn't that of the reaction alone."}}, "log10_of_the_desorption_rate_per_s": {"about": "Only an estimate, which takes the binding energy for the barrier. Its prefactor of 1e16 per second is assumed, and could be off by two or three powers of ten. Each 0.1 eV of error in the energy is about another, and r²SCAN+rVV10 mostly binds too strongly, so the true rate is probably higher, and may lie outside the range. A reaction may come first.", "150 °C": {"r²SCAN+rVV10": -25, "range_over_the_functionals": [-25, -19]}, "300 °C": {"r²SCAN+rVV10": -14, "range_over_the_functionals": [-14, -10]}}, "in_r²SCAN+rVV10": {"geometry": {"about": "A bond here is a distance within 0.4 Å of the sum of two covalent radii, or 0.3 Å with H.", "binding": "3 of its C are each bonded to 1 Ta of the surface; 1 of its F is bonded to 1 Ta of the surface.", "bonds_to_the_surface": {"adsorbate C (which had bonds to 1 C and 2 F) to surface Ta (which had 5 N among its neighbours)": {"ang": [2.27, 2.28], "bond_index_ICOBI": [0.62, 0.59]}, "adsorbate F (which had bonds to 1 C) to surface Ta (which had 5 N among its neighbours)": {"ang": [2.45], "bond_index_ICOBI": [0.15]}, "adsorbate C (which had bonds to 2 C and 1 F) to surface Ta (which had 5 N among its neighbours)": {"ang": [2.79], "bond_index_ICOBI": [0.15]}}, "height_of_its_lowest_C_over_the_outermost_N_ang": 1.72, "its_most_changed_bonds_free_and_adsorbed_ang": {"C–C": [[1.333, 1.533], [1.333, 1.509], [1.437, 1.369]], "C–F": [[1.312, 1.47], [1.308, 1.417], [1.312, 1.383], [1.309, 1.365]]}, "largest_move_in_the_slab_but_for_H_ang": {"N": 0.27}, "shortest_distance_to_its_periodic_images_ang": 7.73}, "parts_of_the_energy_eV": {"straining_the_slab": 0.65, "straining_the_adsorbate": 4.1, "joining_the_two_in_those_shapes": -8.2}, "rVV10's_term_within_the_whole_eV": -0.65, "bader_charges_e": {"net_on_the_adsorbate's_atoms": -1.34, "at_its_closest_bonds_before_and_after": {"adsorbate C (which had bonds to 1 C and 2 F)": [1.26, 0.82], "adsorbate F (which had bonds to 1 C)": [-0.67, -0.66], "adsorbate C (which had bonds to 2 C and 1 F)": [0.72, 0.49], "surface Ta (which had 5 N among its neighbours)": [1.82, 2.02]}}, "dipole_of_the_free_adsorbate_debye": 1.0, "work_function_clean_and_covered_eV": [3.35, 4.06], "d_band_centre_of_the_clean_site_from_the_fermi_level_eV": {"Ta": 0.56}, "other_relaxed_structures": [{"binding": "2 of its C are each bonded to 1 Ta of the surface; 2 of its F are each bonded to 1 Ta of the surface.", "closest_bonds": ["adsorbate C (which had bonds to 1 C and 2 F) to surface Ta (which had 5 N among its neighbours), 2.29 Å", "adsorbate C (which had bonds to 1 C and 2 F) to surface Ta (which had 5 N among its neighbours), 2.30 Å"], "energy_from_the_same_zero_eV": -3.44}], "structure": {"about": "In Å, from the slab's nearest atom, with z along the outward normal.", "cell_ang": [[12.409, 0.0, 0.0], [0.0, 12.409, 0.0], [0.0, 0.0, 26.0]], "adsorbate": ["F -0.42 -1.59 2.53", "C -0.59 -0.23 2.18", "F 0.17 0.46 3.11", "C -2.06 0.06 2.49", "F -2.73 -0.99 3.02", "C -2.72 1.26 2.58", "F -3.92 1.22 3.18", "C -2.42 2.67 2.14", "F -2.83 3.51 3.13", "F -0.96 2.85 2.15"], "nearest_atoms_of_the_slab": ["Ta 0.00 0.00 0.00", "Ta -3.18 3.07 0.02", "Ta 0.01 3.25 -0.06", "N -1.54 1.59 -0.09", "N -1.64 -1.53 -0.03", "Ta -3.22 0.16 -0.04", "N -1.61 4.75 0.03", "Ta 0.04 -2.95 -0.07", "N 1.59 -1.48 0.33", "N -4.81 1.62 0.34", "N 1.46 1.63 0.27", "N -4.66 -1.49 0.27", "N -4.66 4.72 0.26", "N 1.54 4.74 0.44", "Ta -3.27 -3.14 -0.08"]}}, "as_the_other_functionals_relaxed_it": {"rev-vdW-DF2": {"lattice_longer_by_percent": 0.4, "bond_from_its_C_to_Ta_ang": 2.28}}, "orbital_levels_from_the_vacuum_eV": {"about": "An empty level within 1.2 eV of the vacuum is left out.", "r²SCAN+rVV10": {"free_adsorbate": {"highest_filled": -6.39, "lowest_empty": -1.8}}}, "runs_below": "They are those on the slab with its adsorbate, and any that ran out of memory. The references' had like inputs, and are left out with their warnings. The first steps were stopped after six on purpose, which the DFT code can call a failure.", "run_times": ["run in the DFT code that needed more memory, 15 runs: 126 to 334 s each on 8 vCPUs (AMD EPYC, Intel Xeon).", "relaxations with a learned potential, and not DFT (106 atoms): 19 s on one shared H100.", "search for poses with the learned potential PET-MAD-S 1.6.0 and D3 (106 atoms): 994 s on 16 vCPUs (AMD EPYC).", "r²SCAN+rVV10 first steps from several poses in the DFT code, 4 runs (106 atoms): 1,248 to 2,674 s each on 16 vCPUs (AMD EPYC).", "r²SCAN+rVV10 relaxation, 3 runs (106 atoms): 566 to 1,768 s each on 16 vCPUs (AMD EPYC).", "r²SCAN+rVV10 single point, 3 runs (106 atoms): 630 to 1,364 s each on 16 vCPUs (AMD EPYC, Intel Xeon).", "rev-vdW-DF2 relaxation, 2 runs (106 atoms): 560 to 684 s each on 16 vCPUs (AMD EPYC).", "rev-vdW-DF2 single point, 2 runs (106 atoms): 171 to 190 s each on 16 vCPUs (AMD EPYC).", "vdW-DF2 relaxation, 2 runs (106 atoms): 1,801 to 1,883 s each on 16 vCPUs (AMD EPYC).", "vdW-DF2 single point, 2 runs (106 atoms): 248 to 302 s each on 16 vCPUs (AMD EPYC)."]}